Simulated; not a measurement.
{"formula": "C3H6KNO5", "space_group": "P2_1/c", "property": "refractive index and optical absorption", "method": {"name": "r²SCAN+rVV10 by independent particles, moved to HSE06's gap, without excitons, local fields, phonons or spin–orbit coupling", "program": "dft", "known_error": "In our tests on 54 crystals with direct gaps over 1.2 eV, it missed the refractive index measured below the gap by 3% on average, while Abbe numbers were about a quarter too high, and absorption near the edge was often only half the measured."}, "notes": ["The onsets share the error of HSE06's gap. In our tests on 19 crystals other than halides to which it gave over 6 eV, HSE06 missed the measured gap, mostly an edge of absorption, by 0.65 eV on average, and was usually too narrow.", "The remaining notes are on the crystal's structure and ground state.", "The gap in r²SCAN+rVV10 is typically 20 to 30% too narrow, by our tests."], "structure": {"cell": {"a": 7.407, "b": 12.794, "c": 6.757, "beta": 105.12}, "sites": [["K", "4e", 0.0015, 0.1395, 0.1], ["C", "4e", 0.2983, 0.6715, 0.8908], ["C", "4e", 0.3573, 0.142, 0.5783], ["C", "4e", 0.4959, 0.6851, 0.021], ["O", "4e", 0.0296, 0.5654, 0.8183], ["O", "4e", 0.1936, 0.1769, 0.516], ["O", "4e", 0.2277, 0.7325, 0.7498], ["O", "4e", 0.2742, 0.0132, 0.0443], ["O", "4e", 0.4043, 0.07, 0.7101], ["N", "4e", 0.2066, 0.5894, 0.9381], ["H", "4e", 0.0584, 0.107, 0.6212], ["H", "4e", 0.2635, 0.5379, 0.0524], ["H", "4e", 0.3161, 0.0352, 0.9253], ["H", "4e", 0.3823, 0.5197, 0.638], ["H", "4e", 0.4794, 0.2317, 0.9487], ["H", "4e", 0.4826, 0.1456, 0.3309]], "relaxed_in": "r²SCAN+rVV10", "starting_structure": "a measured one from the Crystallography Open Database"}, "values": {"refractive_index_at_long_wavelengths": 1.57, "electronic_permittivity": 2.48, "refractive_index_at_589_nm": 1.59, "refractive_index_at_589_nm_by_polarisation": {"at 11° from c": 1.55, "along b": 1.59, "at 26° from a": 1.63}, "birefringence_at_long_wavelengths": 0.078, "birefringence_at_589_nm": 0.08, "abbe_number": 56, "onset_of_direct_absorption_at_1_per_μm_eV": 6.19, "onset_above_band_gap_eV": 0.0, "onset_of_direct_absorption_at_10_per_μm_eV": 6.38, "direct_absorption_at_589_nm_per_μm": 0, "efficiency_of_an_ideal_solar_cell_0.5_μm_thick_by_direct_absorption_percent": 0.0}, "ground_state": {"method": "r²SCAN+rVV10", "program": "dft", "energy_above_hull_meV_per_atom": 193, "magnetic_order": "none"}, "notes_on_the_results": {"notes": ["Every transition is moved up by 1.21 eV, which makes the least direct gap 6.19 eV, as in HSE06. That is also its band gap.", "The transition across r²SCAN+rVV10's least direct gap, at Γ, is weak: its Kane energy 2|p|²/m is 0.68 eV, as a mean over polarisations. That is summed over the 3 transitions within about 0.03 eV of the lowest. The first transition at that point whose mean Kane energy is 1 eV or more lies 0.97 eV higher.", "Some polarisation reaches 1 per μm at 6.19 eV, and at 6.32 eV all of them do, a spread of 0.13 eV. The first polarisation lies at 24° from a and the last at 42° from c, 88° apart.", "Up to 13 eV, the mean ε₂, smoothed by 0.1 eV, has peaks of 1.4 at 7.2 eV, 2.1 at 8.0 eV and 1.8 at 10.2 eV."]}, "run_times": {"this_property": ["HSE06 single point with band energies (64 atoms, 12 k-points, bands at 7 k-points): 30 s on 32 vCPUs (AMD EPYC).", "r²SCAN+rVV10 single point with independent-particle optics (64 atoms, 32 k-points, 276 bands, k·p interpolation between the k-points): 57 s on 16 vCPUs (AMD EPYC).", "r²SCAN+rVV10 single point with independent-particle optics (64 atoms, 32 k-points, 1 k-point for the optics, 103 empty bands): 39 s on 16 vCPUs (AMD EPYC).", "Together these used 42 vCPU-minutes."]}}